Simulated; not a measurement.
{"formula": "Ba2SrMoO6", "space_group": "C2/m", "property": "band gap", "method": {"name": "HSE06, without phonons or spin–orbit coupling, but for the values that name the coupling", "program": "dft", "known_error": "In our tests on 25 oxides of early transition metals to which it gave 2 to 4 eV, HSE06 missed the measured gap, mostly an edge of absorption, by 0.4 eV on average, and was usually too wide."}, "notes": ["Coordinates of k are in the reciprocal axes of the conventional cell."], "structure": {"cell": {"a": 10.422, "b": 6.023, "c": 6.133, "beta": 124.99}, "sites": [["Ba", "4i", 0.2476, 0, 0.7404], ["Sr", "2a", 0, 0, 0], ["Mo", "2d", 0, 0.5, 0.5], ["O", "4i", 0.2818, 0, 0.209], ["O", "8j", 0.0407, 0.2747, 0.3238]], "relaxed_in": "r²SCAN", "starting_structure": "a calculated one from the Alexandria database"}, "values": {"band_gap_eV": 3.53, "gap_type": "indirect", "valence_top_at": "zone-boundary point k = (0, 0, 0.5)", "conduction_bottom_at": "zone-boundary point k = (1, 0, 0)", "least_direct_gap_eV": 3.66, "least_direct_gap_at": "zone-boundary point k = (1, 0, 0)", "band_gap_with_spin_orbit_eV": 3.52}, "ground_state": {"method": "r²SCAN", "program": "dft", "energy_above_hull_meV_per_atom": 0, "band_gap_eV": 2.57, "magnetic_order": "none"}, "notes_on_the_results": {"notes": ["The gap with spin–orbit coupling is HSE06's, less the 0.01 eV that the coupling takes from the gap in r²SCAN on this structure."]}, "run_times": {"this_property": ["HSE06 single point with band energies (10 atoms, 4×4×4 k-mesh, bands at 1 k-point): 17 s on 16 vCPUs (AMD EPYC).", "r²SCAN+SOC single point with band energies (10 atoms, 4×4×4 k-mesh, with a search for the band edges over many further k-points): 12 s on 16 vCPUs (AMD EPYC).", "Together these used 7.7 vCPU-minutes.", "Of these, the runs added for a study of the band edges with spin–orbit coupling (methods run: r²SCAN+SOC) used 3.2 vCPU-minutes.", "A calculation may also rest on runs that weren't added for it."]}}